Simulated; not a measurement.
{"formula": "Pd3Al", "space_group": "I4/mcm", "property": "electric field gradients and quadrupole couplings", "method": {"name": "r²SCAN", "program": "our DFT code", "known_error": "In our tests on 74 crystals, 83 quadrupole couplings of various elements lay typically 10% from the measured ones, and within 25% four times in five, though small ones can be far off."}, "notes": ["The gradients are for atoms at rest. Vzz is the tensor's principal value of largest size. A coupling is the size of eQVzz/h, for the isotope's tabulated quadrupole moment Q (Stone, IAEA, INDC(NDS)-0833, 2021). A site's number counts its element's sites in the structure's order."], "caution": "Some of these results are doubtful; see the notes after them.", "values": {"sites": {"Pd1": {"Vzz_1e21_V_per_m2": -6.78, "asymmetry": 0.0, "isotope": "105Pd", "quadrupole_coupling_size_MHz": 108, "highest_NQR_line_MHz": 32.5}, "Pd2": {"Vzz_1e21_V_per_m2": 4.31, "asymmetry": 0.99, "isotope": "105Pd", "quadrupole_coupling_size_MHz": 68.8, "highest_NQR_line_MHz": 18.2}, "Al": {"Vzz_1e21_V_per_m2": -1.44, "asymmetry": 0.0, "Vzz_axis": "along c", "isotope": "27Al", "quadrupole_coupling_size_MHz": 5.11, "highest_NQR_line_MHz": 1.53}}}, "structure": {"cell": {"a": 5.369, "c": 8.079}, "sites": [["Pd", "4a", 0, 0, 0.25], ["Pd", "8h", 0.1971, 0.6971, 0], ["Al", "4b", 0, 0.5, 0.25]], "relaxed_in": "r²SCAN", "starting_structure": "a calculated one from the Alexandria database"}, "ground_state": {"method": "r²SCAN", "program": "our DFT code", "energy_above_hull_meV_per_atom": 12, "magnetic_order": "none"}, "notes_on_the_results": {"notes": ["By Löwdin's projections, Al's p orbital along the axis of Vzz holds 0.72 electrons, and the two across it 0.66 each on average. These counts move charge from anions to cations, so they compare only between sites with like neighbours, and to about 0.03 electron. In our tests an imbalance of under 0.2 electron followed the gradient poorly.", "The gradient at Pd1 and Pd2 is what is left of large parts that cancel. In our repeats of gradients over 0.3 × 10²¹ V/m² that passed our other checks, our DFT code's and VASP's sizes differed by over a quarter at 3 of 36 sites of Pd and 12 of 55 of Pt.", "At Pd1 and Pd2, a coarser mesh of k-points may change the gradient by up to a quarter, or by 0.04 × 10²¹ V/m² where it is small.", "Where the asymmetry is near 1, Vzz's sign and axis say little."]}, "run_times": {"this_property": ["Our DFT code, r²SCAN single point with electric field gradients (8 atoms, 15×15×15 k-mesh): 10 s on 16 vCPUs (AMD EPYC).", "Our DFT code, r²SCAN single point with electric field gradients (8 atoms, 12×12×12 k-mesh): 13 s on 4 vCPUs (AMD EPYC).", "Our DFT code, r²SCAN single point (8 atoms, 9×9×9 k-mesh): 16 s on 4 vCPUs (AMD EPYC).", "Together these used 4.6 vCPU-minutes."]}}